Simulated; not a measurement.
{"formula": "ScInMo2O8", "space_group": "P-3m1", "property": "phonon spectrum", "method": {"name": "harmonic phonons by finite displacements in r²SCAN+U", "program": "Our DFT code for the forces and phonopy 4.13 for the interpolation, with our own scripts for the force constants and sums", "known_error": "In our tests of r²SCAN, 11 of 136 crystals with a measured structure had an imaginary mode, and in 7 crystals whose lowest mode was at 20i to 73i cm⁻¹, VASP's lay within 9 cm⁻¹ of it."}, "notes": ["The force constants are from frozen waves at 4 distinct wavevectors, on a superlattice that is at least 11 Å across.", "The LO–TO splitting is from Born charges and ε∞ found by perturbation theory in our DFT code with r²SCAN+U.", "The zone's boundary is listed only where a wave doubles the cell.", "The dispersion's lines are in the reciprocal axes of the conventional cell, and run from Γ up to the wave that doubles the primitive cell. A point with * is interpolated, which is least sure for the lowest branches, and can make a real mode imaginary. At ζ = 0 the longitudinal modes have their shift for that direction. A mode with * that lies below the lowest calculated one may be the interpolation's own error.", "A negative frequency is an imaginary one.", "The remaining notes are on the crystal's structure and ground state.", "In our tests on oxides, the gap in r²SCAN with a U missed measured ones by 0.5 eV on average, and was about as often too wide as too narrow."], "caution": "Some of these results are doubtful; see the notes after them.", "values": {"has_imaginary_modes": true, "most_imaginary_frequency_cm-1": -57, "most_imaginary_at": "M", "highest_frequency_cm-1": 983, "optical_frequencies_at_gamma_cm-1": [26, 26, 28, 48, 51, 51, 112, 118, 118, 147, 147, 151, 251, 251, 272, 291, 291, 324, 324, 342, 342, 343, 346, 347, 347, 784, 784, 787, 787, 872, 940, 968, 980], "frequencies_at_zone_boundary_cm-1": {"M": [-57, 17, 32, 38, 39, 52, 97, 117, 117, 118, 120, 155, 157, 171, 192, 255, 255, 265, 273, 274, 290, 306, 329, 338, 340, 353, 358, 371, 786, 790, 803, 885, 892, 962, 965, 983], "A": [-19, -19, 35, 35, 45, 45, 48, 54, 76, 112, 123, 123, 142, 142, 148, 258, 258, 272, 292, 292, 323, 323, 327, 327, 333, 358, 358, 423, 784, 784, 786, 786, 939, 948, 969, 980], "L": [-15, 26, 45, 50, 53, 60, 90, 109, 114, 134, 139, 141, 148, 154, 191, 247, 260, 263, 274, 280, 292, 311, 326, 340, 342, 344, 359, 364, 787, 788, 819, 883, 886, 958, 968, 969]}, "dispersion_cm-1": {"(ζ, 0, 0)": {"ζ = 0": [0, 0, 0, 26, 28, 38, 48, 51, 51, 112, 118, 120, 147, 147, 151, 251, 272, 280, 291, 324, 324, 325, 342, 342, 343, 346, 347, 362, 784, 787, 787, 872, 935, 940, 968, 980], "ζ = 1/4*": [-38, 20, 27, 36, 40, 47, 78, 86, 93, 118, 132, 138, 146, 150, 152, 255, 268, 279, 280, 297, 310, 321, 333, 334, 339, 349, 352, 373, 785, 788, 795, 876, 910, 956, 967, 982], "ζ = 1/2": [-57, 17, 32, 38, 39, 52, 97, 117, 117, 118, 120, 155, 157, 171, 192, 255, 255, 265, 273, 274, 290, 306, 329, 338, 340, 353, 358, 371, 786, 790, 803, 885, 892, 962, 965, 983]}, "(ζ, ζ, 0)": {"ζ = 0": [0, 0, 0, 26, 28, 38, 48, 51, 51, 112, 118, 120, 147, 147, 151, 251, 272, 280, 291, 324, 324, 325, 342, 342, 343, 346, 347, 362, 784, 787, 787, 872, 935, 940, 968, 980], "ζ = 1/3*": [-67, 27, 27, 39, 93, 93, 96, 106, 106, 126, 126, 143, 167, 177, 177, 257, 264, 264, 268, 289, 289, 296, 320, 320, 341, 358, 358, 374, 791, 791, 802, 887, 887, 964, 964, 980], "ζ = 1/2": [-57, 17, 32, 38, 39, 52, 97, 117, 117, 118, 120, 155, 157, 171, 192, 255, 255, 265, 273, 274, 290, 306, 329, 338, 340, 353, 358, 371, 786, 790, 803, 885, 892, 962, 965, 983]}, "(0, 0, ζ)": {"ζ = 0": [0, 0, 0, 26, 26, 48, 51, 51, 86, 112, 118, 118, 147, 147, 151, 251, 251, 272, 291, 291, 324, 324, 342, 342, 343, 347, 347, 417, 784, 784, 787, 787, 940, 946, 969, 980], "ζ = 1/4*": [10, 10, 25, 25, 35, 48, 48, 48, 83, 112, 121, 121, 144, 144, 150, 255, 255, 272, 292, 292, 324, 324, 332, 332, 338, 354, 354, 420, 784, 784, 787, 787, 939, 947, 969, 980], "ζ = 1/2": [-19, -19, 35, 35, 45, 45, 48, 54, 76, 112, 123, 123, 142, 142, 148, 258, 258, 272, 292, 292, 323, 323, 327, 327, 333, 358, 358, 423, 784, 784, 786, 786, 939, 948, 969, 980]}}, "density_of_states": {"bin_width_cm-1": 50, "percent_of_modes": [9, 10, 14, 5, 0, 15, 13, 7, 0, 0, 0, 0, 0, 0, 0, 6, 2, 4, 2, 8], "percent_imaginary": 2.1}, "mean_frequency_cm-1": null, "zero_point_energy_meV_per_atom": null, "vibrational_entropy_J_per_K_mol_atoms": null, "isochoric_heat_capacity_J_per_K_mol_atoms": null}, "structure": {"cell": {"a": 5.82, "c": 7.285}, "sites": [["Sc", "1a", 0, 0, 0], ["In", "1b", 0, 0, 0.5], ["Mo", "2d", "1/3", "2/3", 0.2497], ["O", "2d", "1/3", "2/3", 0.4859], ["O", "6i", 0.1655, 0.8345, 0.1725]], "relaxed_in": "r²SCAN+U (U = 2.7 eV on Mo)", "starting_structure": "a calculated one from the Open Quantum Materials Database"}, "ground_state": {"method": "r²SCAN+U", "program": "our DFT code", "energy_above_hull_meV_per_atom": 150, "magnetic_order": "none"}, "notes_on_the_results": {"notes": ["There are imaginary modes at 3 of the 4 wavevectors that were calculated. The lowest calculated mode is 57i cm⁻¹ at M. It has 58% of its kinetic energy on O and 38% on In. O moves furthest. So the crystal would distort at 0 K, unless zero-point motion prevents it. Heat can make such a structure stable, which harmonic phonons can't show.", "The optical frequencies at Γ are without the shift of the longitudinal modes, which takes none above the highest.", "The sums over the modes don't count as values, since they need every mode to be real. With every imaginary mode, which is 2.1% of all, taken as a real one of the same size, the sums over the zone give a mean frequency of 347 cm⁻¹, a zero-point energy of 64.5 meV per atom, and at 298 K an entropy of 27.7 and a heat capacity of 19.1 J/(K·mol of atoms). The lowest gap in the spectrum runs from 192 to 247 cm⁻¹."]}, "run_times": {"this_property": ["Our DFT code, r²SCAN+U single point (12 atoms, 144 k-points): 11 s on 4 vCPUs (AMD EPYC).", "Our DFT code, r²SCAN+U single point, 41 runs: from 8 s (12 atoms, 144 k-points) to 29 s (24 atoms, 72 k-points) on 16 vCPUs (AMD EPYC), summing to 14 min.", "Our DFT code, r²SCAN+U DFPT permittivity and Born charges with their ground state (12 atoms, 4×4×4 k-mesh, further k-points of its own for the field's response): 10 s on 16 vCPUs (AMD EPYC).", "phonopy, phonon spectrum and thermal properties from given force constants (12 atoms): 3 s on 4 vCPUs (AMD EPYC).", "phonopy, phonon density of states from given force constants (12 atoms): 2 s on 4 vCPUs (AMD EPYC).", "phonopy, phonon dispersion from given force constants (12 atoms): 1 s on 4 vCPUs (AMD EPYC).", "Together these used 3.7 vCPU-hours."]}}